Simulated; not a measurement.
{"formula": "HgCl2", "space_group": "Pnma", "property": "the gap and the moments in a hybrid functional", "method": {"name": "a hybrid functional, starting from the crystal as relaxed in r²SCAN+rVV10", "program": "dft", "settings": {"hybrid": "B3LYP"}, "run_in": "B3LYP", "as_run": ["The DFT code calculated the crystal as relaxed in r²SCAN+rVV10, with no atom moved, in B3LYP, which has 20% exact exchange at every range, with parameters fitted to molecules."], "in_general": "Bands and any moments are made self-consistent in the hybrid from the ground state's magnetic order, with atoms held and without spin–orbit coupling. The less a crystal screens, the more exact exchange it needs. In our tests against 125 nonmagnetic solids' measured gaps, HSE06 was mostly nearer where PBE0 gave under 5 eV, which averaged 0.5 too wide. PBE0 was nearer above. Beyond 6.5 eV both fell short. The DFT code gives the levels and the moments, and our own scripts find the band edges among them."}, "notes": ["The DFT code calculated the crystal as relaxed in r²SCAN+rVV10, with no atom moved, in B3LYP, which has 20% exact exchange at every range, with parameters fitted to molecules."], "structure": {"cell": {"a": 12.642, "b": 5.863, "c": 4.269}, "sites": [["Hg", "4c", 0.1249, 0.25, 0.0462], ["Cl", "4c", 0.2676, 0.25, 0.3831], ["Cl", "4c", 0.4833, 0.25, 0.7941]], "relaxed_in": "r²SCAN+rVV10", "starting_structure": "a measured one from the Crystallography Open Database"}, "values": {"band_gap_by_B3LYP_in_eV": 4.38}, "notes_on_the_results": {"notes": ["Band gap (B3LYP): 4.38 eV, direct, at Γ. r²SCAN+rVV10's own gap is 3.16 eV, and direct."]}, "run_times": {"this_calculation": ["B3LYP single point with band energies (12 atoms, 30 k-points, bands at 8 k-points): 58 s on 16 vCPUs (AMD EPYC)."]}}